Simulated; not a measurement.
{"formula": "CaCoGa3", "space_group": "Pnma", "property": "electric field gradients and quadrupole couplings", "method": {"name": "r²SCAN", "program": "dft", "known_error": "In our tests on 74 crystals, none a known magnet or with a U, 83 quadrupole couplings lay typically 10% from the measured ones, but small ones can be far off, and in four salts with nearly degenerate d orbitals Fe's Mössbauer splittings were mostly 1.6 to 3 times too large."}, "notes": ["The gradients are for atoms at rest. Vzz is the tensor's principal value of largest size. A coupling is the size of eQVzz/h, for the isotope's tabulated quadrupole moment Q (Stone, IAEA, INDC(NDS)-0833, 2021). A site's number counts its element's sites in the structure's order.", "The gradients are those of the magnetic state, whose order, uneven filling of the orbitals or slight distortion can give a site a gradient or an asymmetry that the structure's symmetry forbids. Where it makes a site's atoms differ, the largest is given. An NQR line leaves out the hyperfine field of that order, which would split it.", "The remaining notes are on the crystal's structure and ground state.", "r²SCAN puts the magnetic metals Cr, Fe and Co too low in energy beside many of their compounds, so one that has been made can seem unstable, most of all where that element is among its competing phases.", "r²SCAN can give a metal moments that are too large, or that the real one lacks, and can choose the wrong order."], "caution": "Some of these results are doubtful; see the notes after them.", "structure": {"cell": {"a": 8.199, "b": 4.059, "c": 10.573}, "sites": [["Ca", "4c", 0.19, 0.25, 0.0082], ["Co", "4c", 0.1067, 0.25, 0.3524], ["Ga", "4c", 0.0545, 0.25, 0.5801], ["Ga", "4c", 0.3584, 0.25, 0.7231], ["Ga", "4c", 0.3794, 0.25, 0.2814]], "relaxed_in": "r²SCAN", "starting_structure": "a calculated one from the Alexandria database"}, "values": {"sites": {"Ca": {"Vzz_1e21_V_per_m2": 2.02, "asymmetry": 0.51, "isotope": "43Ca", "quadrupole_coupling_size_MHz": 1.99, "highest_NQR_line_MHz": 0.415}, "Co": {"Vzz_1e21_V_per_m2": 1.46, "asymmetry": 0.44, "isotope": "59Co", "quadrupole_coupling_size_MHz": 14.8, "highest_NQR_line_MHz": 3.11}, "Ga1": {"Vzz_1e21_V_per_m2": 6.8, "asymmetry": 0.67, "Vzz_axis": "at 60° to its shortest bond (to Co)", "isotope": "69Ga", "quadrupole_coupling_size_MHz": 28.1, "highest_NQR_line_MHz": 15.1}, "Ga2": {"Vzz_1e21_V_per_m2": 8.51, "asymmetry": 0.04, "Vzz_axis": "at 88° to its shortest bond (to Co)", "isotope": "69Ga", "quadrupole_coupling_size_MHz": 35.2, "highest_NQR_line_MHz": 17.6}, "Ga3": {"Vzz_1e21_V_per_m2": -15.2, "asymmetry": 0.23, "Vzz_axis": "towards a neighbouring Co", "isotope": "69Ga", "quadrupole_coupling_size_MHz": 63.0, "highest_NQR_line_MHz": 31.8}}}, "ground_state": {"method": "r²SCAN", "program": "dft", "energy_above_hull_meV_per_atom": 75, "magnetic_order": "antiferromagnetic"}, "notes_on_the_results": {"notes": ["By Löwdin's projections, Ga1's p orbital along the axis of Vzz holds 0.68 electrons, and the two across it 0.79 each on average; Ga2's p orbital along the axis of Vzz holds 0.63 electrons, and the two across it 0.80 each on average; Ga3's p orbital along the axis of Vzz holds 0.89 electrons, and the two across it 0.66 each on average. These counts move charge from anions to cations, so they compare only between sites with like neighbours, and to about 0.03 electron. In our tests such counts followed large changes of a gradient, but not always those of about 10%.", "At Ca and Co, a coarser mesh of k-points may change the gradient by up to a quarter, or by 0.04 × 10²¹ V/m² where it is small."]}, "run_times": {"this_property": ["r²SCAN single point with electric field gradients, 2 runs (40 atoms, spin-polarised): 3.5 min (72 k-points) and 6.1 min (150 k-points) on 16 vCPUs (AMD EPYC).", "r²SCAN single point (40 atoms, 144 k-points, spin-polarised): 7.5 min on 16 vCPUs (AMD EPYC).", "Together these used 4.6 vCPU-hours."]}}